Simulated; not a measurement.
{"formula": "YCuP2", "space_group": "P4/nmm", "property": "surface energy and work function", "of": {"face": "(1 1 2)", "termination": "P, with Y at 0.37 Å beneath it as cut"}, "method": {"name": "r²SCAN on a slab", "program": "dft", "known_error": "In our r²SCAN tests, work functions were 0.2 eV too low on average and up to 0.7 (37 faces of 16 crystals), and five elements' mean surface energies within 21% of measurement; compounds' are untested."}, "notes": ["The surface stress is rough: in our test on one face of a metal, it went from 0.8 to 1.9 N/m with the mesh and the thickness.", "The slab is bare and stoichiometric. A learned potential (PET-OMat) chose its cut and starting positions, from which r²SCAN relaxed it, with its middle held. A reconstruction may have been missed, and no other thickness was tried.", "The remaining notes are on the crystal's structure and ground state.", "A real form can lie above another if it is made at high pressure or temperature. DFT can also misrank two forms, as r²SCAN puts rutile above anatase, and hcp Co above bcc."], "caution": "Some of these results are doubtful; see the notes after them.", "values": {"surface_energy_J_per_m2": 1.0, "work_function_eV": 4.18, "tensile_surface_stress_averaged_over_directions_N_per_m": 1.5, "outer_atoms_move_out_from_slab_middle_A": {"P": 0.16}}, "structure": {"origin_choice": 2, "cell": {"a": 3.716, "c": 9.772}, "sites": [["Y", "2c", 0.25, 0.25, 0.2688], ["Cu", "2a", 0.75, 0.25, 0], ["P", "2b", 0.75, 0.25, 0.5], ["P", "2c", 0.25, 0.25, 0.8478]], "relaxed_in": "r²SCAN", "starting_structure": "a measured one from the Crystallography Open Database", "slab": {"atoms": 40, "thickness_A": 11.6, "surface_cell": {"a": 5.26, "b": 11.1, "gamma": 90.0}}}, "ground_state": {"method": "r²SCAN", "program": "dft", "energy_above_hull_meV_per_atom": 29, "magnetic_order": "none"}, "notes_on_the_results": {"notes": ["Relaxed in a learned potential, the crystal itself gains a little by distorting, which may have lowered this surface energy by up to 0.05 J/m².", "The cut breaks 13.7 Y–P (2.86 to 2.93 Å), 6.9 Cu–P (2.38 Å), 6.9 Y–Cu (3.22 Å), 3.4 Cu–Cu (2.63 Å) and 3.4 P–P (2.63 Å) bonds per nm², for the two new faces together.", "The remaining notes are on the crystal's structure and ground state.", "The crystal's relaxation began in space group Cmme with 8 atoms in the primitive cell, and ended within 0.03 Å of the higher symmetry of space group P4/nmm.", "Another structure of this formula, one built by analogy in space group Pnma, lies 18 meV per atom below the crystal."]}, "run_times": {"this_property": ["The learned potential PET-OMat, first guess at the structure, which DFT may not use (8 atoms): 7 s on 4 vCPUs (Intel Xeon).", "The learned potential PET-OMat, screening and relaxations of candidate slabs, 3 runs (at most 112 atoms): from 34 s (1 face) to 2.7 min (12 faces) on 16 vCPUs (AMD EPYC), summing to 3.9 min.", "r²SCAN relaxation in a fixed cell, 3 runs (cell with vacuum): from 35 s (24 atoms, 40 k-points, 6 steps) to 56 s (40 atoms, 28 k-points, 6 steps) on 16 vCPUs (AMD EPYC), summing to 2.2 min.", "r²SCAN single point, 4 runs: from 23 s (16 atoms, 840 k-points) to 53 s (32 atoms, 120 k-points, cell with vacuum) on 16 vCPUs (AMD EPYC), summing to 2.3 min.", "r²SCAN single point, 2 runs (8 atoms): 43 s (1,620 k-points) and 1.8 min (1,595 k-points) on 4 vCPUs (AMD EPYC).", "Together these used 2.4 vCPU-hours.", "These runs were for 3 cuts of its faces together."]}}